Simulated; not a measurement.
{"formula": "Y4Bi2AsTe", "space_group": "P2/m", "property": "orbital make-up of the electronic states", "method": {"name": "r²SCAN+rVV10, with Löwdin's projections of the states", "program": "our DFT code", "known_error": "In our tests on 61 crystals, our DFT code and VASP agreed within 0.05 eV on a centre and 1 point on a share nine times in ten, but another choice of orbitals often changes a share by 10 to 60% of itself, and typically moves a centre by 0.1 eV, or by 0.3 for an early metal's d and 0.7 for a metal's p."}, "notes": ["Our DFT code projects the states on free atoms' orbitals, made orthogonal by Löwdin's method, and our own script averages over energy, so counts and shares are approximate.", "A shell's centre is the mean energy of the middle 80% of its filled states, over all its element's atoms, and its marks are the means around their 10% and 90% points. Its count includes its share of the bonds, so a formally empty shell has one too.", "Energies are from the Fermi level, and states are counted down to −17 eV. A shell may have gaps between its marks, so its centre is a mean and needn't be a level. Weight in a distant band can pull a mark far out, and the centre too.", "Densities of states are of both spins, and are converged to about 5%, except beside narrow peaks and in dips. Those at the Fermi level are averaged over about 0.1 eV, so beside a steep edge they take in its tail.", "The rest of the states lies in shells that aren't named, such as most elements' outer s, or in no orbital, as between the atoms. Most metals' empty p shells aren't projected on, so their neighbours' counts and shares take in part of that weight.", "The d shell of Y is wide enough to take in part of the neighbours' states, so its weight in the filled states and at the Fermi level can be too high.", "These states are calculated without spin–orbit coupling, which would split Bi 6p and Te 5p."], "structure": {"cell": {"a": 7.526, "b": 4.326, "c": 7.509, "beta": 109.39}, "sites": [["Y", "2m", 0.2332, 0, 0.7352], ["Y", "2n", 0.2381, 0.5, 0.2569], ["Bi", "1a", 0, 0, 0], ["Bi", "1e", 0.5, 0.5, 0], ["As", "1f", 0, 0.5, 0.5], ["Te", "1g", 0.5, 0, 0.5]], "relaxed_in": "r²SCAN+rVV10", "starting_structure": "a calculated one from the Alexandria database"}, "values": {"filled_shells": {"Y 4d": {"electrons_per_atom": 2.0, "centre_eV": null, "lower_mark_eV": null, "upper_mark_eV": -0.9}, "Bi 6s": {"electrons_per_atom": 1.6, "centre_eV": -11.24, "lower_mark_eV": -11.7, "upper_mark_eV": -10.6}, "Bi 6p": {"electrons_per_atom": 3.9, "centre_eV": -2.66, "lower_mark_eV": -4.3, "upper_mark_eV": -1.5}, "As 4s": {"electrons_per_atom": 1.5, "centre_eV": -11.19, "lower_mark_eV": -11.5, "upper_mark_eV": -10.8}, "As 4p": {"electrons_per_atom": 4.0, "centre_eV": -3.16, "lower_mark_eV": -4.4, "upper_mark_eV": -2.1}, "Te 5s": {"electrons_per_atom": 1.6, "centre_eV": -12.79, "lower_mark_eV": -13.0, "upper_mark_eV": -12.2}, "Te 5p": {"electrons_per_atom": 4.5, "centre_eV": -4.48, "lower_mark_eV": -5.3, "upper_mark_eV": -2.9}}, "states_at_the_fermi_level_per_eV_per_atom": 0.26, "mean_states_per_eV_per_atom_in_ranges_from_the_fermi_level": {"−1.5 to 0 eV": 0.18, "−0.3 to 0 eV": 0.21, "0 to 0.3 eV": 0.35, "0 to 1.5 eV": 0.53}, "shares_at_the_fermi_level_percent": {"Y 4d": 80, "Bi 6p": 8, "As 4p": 3, "Te 5p": 3, "the rest": 5}, "states_at_the_fermi_level_per_eV_per_atom_of_its_element": {"Y 4d": 0.41, "Bi 6s": 0.002, "Bi 6p": 0.087, "As 4s": 0.003, "As 4p": 0.056, "Te 5s": 0.004, "Te 5p": 0.053}}, "ground_state": {"method": "r²SCAN+rVV10", "program": "our DFT code", "energy_above_hull_meV_per_atom": 45, "magnetic_order": "none"}, "notes_on_the_results": {"notes": ["Part of Y 4d lies far down, among the s bands, which pull its lower mark down to −8.8 eV, and can pull its centre too, which comes out at −3.15 eV, so neither is given as a value.", "Within 1.5 eV of the Fermi level the density of states, per eV and atom and averaged over about 0.1 eV, is highest (0.87) at the upper end of that range. Within 1.5 eV of the Fermi level it is lowest (0.100) at −0.75 eV."]}, "run_times": {"this_property": ["Our DFT code, r²SCAN+rVV10 single point with density of states (8 atoms, 200 k-points, 1,500-point k-mesh for the density of states): 37 s on 16 vCPUs (AMD EPYC)."]}}